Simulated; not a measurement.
{"formula": "SrZr4N6", "space_group": "Cmcm", "property": "lattice thermal conductivity", "of": {"temperature_K": 600}, "method": {"name": "the phonons' Boltzmann equation with three-phonon, four-phonon and isotope scattering, and wave-like tunnelling between branches, on forces from r²SCAN", "program": "The DFT code, phono3py 4.13 and FourPhonon 1.3, with our own scripts for the force constants", "known_error": "In our test of r²SCAN near 300 K on 44 crystals that are bonded in three dimensions, it lay typically 13% above single crystals' measured values and 50% above polycrystals', and one in ten was off by a factor of 2."}, "notes": ["The crystal is taken as perfectly ordered, and any mixing of its elements on one kind of site, as in a solid solution, would usually lower the conductivity, and greatly if their masses differ widely.", "The conductivity is a mean over directions, for the perfect lattice as it is at 0 K, whether or not that survives to this temperature.", "The force constants were fitted to the forces in 64 randomly displaced supercells, with Born charges found by perturbation theory with r²SCAN.", "The strongest bonds set the cubic forces' share, which says little of a loosely held atom.", "The carriers' medians are weighted by the heat that each mode carries, and that of the free path needn't be the product of the other two. These medians follow whichever modes still carry the heat, so more scattering can raise them.", "The carriers' speed along a direction is only its part that way, and the figures that name no direction are of the mean.", "Branches are counted from the lowest at each wavevector.", "The phonons' mesh has 234 wavevectors, and a listed mode's share of the heat is that of all its equivalent wavevectors together. The modes nearest Γ also stand for the longer waves that the mesh misses, so their shares, and those of the lowest frequencies, depend on the mesh.", "Tunnelling between branches is in the conductivity, and is left out of the shares of the heat and of the medians.", "An element's sites are numbered in the order in which the structure lists them.", "Wavevectors q are in the reciprocal axes of the conventional cell."], "values": {"conductivity_W_per_m_K": 5.5, "conductivity_by_axis_W_per_m_K": {"a": 8.3, "b": 4.5, "c": 3.6}, "isotopically_pure_conductivity_W_per_m_K": 5.5, "conductivity_in_100_nm_grains_W_per_m_K": 4.4, "conductivity_by_axis_within_one_100_nm_grain_W_per_m_K": {"a": 7.0, "b": 3.7, "c": 2.5}, "frequency_below_which_heat_is_carried_in_100_nm_grains_cm-1": {"50%": 116, "90%": 283}, "percent_of_heat_by_the_lowest_three_branches_in_100_nm_grains": 30, "lattice_thermal_diffusivity_mm2_per_s": 1.9, "isochoric_heat_capacity_MJ_per_m3_K": 2.87, "heat_carriers": {"median_free_path_nm": 14, "median_speed_km_per_s": 3.5, "median_lifetime_ps": 4.2, "percent_of_heat_capacity_that_carries_half_the_heat": 1.2}, "heat_carriers_along_the_best_direction": {"median_speed_km_per_s": 2.7, "median_lifetime_ps": 2.3, "percent_of_heat_capacity_that_carries_half_the_heat": 2.2}, "heat_carriers_along_the_worst_direction": {"median_speed_km_per_s": 3.4, "median_lifetime_ps": 11, "percent_of_heat_capacity_that_carries_half_the_heat": 0.14}, "frequency_below_which_heat_is_carried_cm-1": {"50%": 91, "90%": 246}, "percent_of_heat_by_frequency_cm-1": {"0 to 50": 18, "50 to 100": 36, "100 to 150": 17, "150 to 200": 14, "200 to 250": 4, "250 to 300": 3, "300 to 350": 1, "350 to 400": 1, "over 400": 4}, "percent_of_heat_by_branch": {"1": 11, "2": 15, "3": 12, "4": 6, "5": 9, "6": 6, "7 to 66": 41}, "modes_that_carry_the_most_heat": [{"branch": 5, "at": "q = (1/13, 0, 1/3)", "equivalent_wavevectors": 4, "frequency_cm-1": 74, "speed_km_per_s": 7.1, "lifetime_ps": 11, "percent_of_heat": 4.2}, {"branch": 3, "at": "q = (0, 0, 1/3)", "equivalent_wavevectors": 2, "frequency_cm-1": 43, "speed_km_per_s": 6.2, "lifetime_ps": 25, "percent_of_heat": 3.6}, {"branch": 5, "at": "q = (0, 1/3, 0)", "equivalent_wavevectors": 2, "frequency_cm-1": 77, "speed_km_per_s": 6.9, "lifetime_ps": 9.8, "percent_of_heat": 2.9}, {"branch": 2, "at": "q = (0, 0, 1/3)", "equivalent_wavevectors": 2, "frequency_cm-1": 28, "speed_km_per_s": 4.3, "lifetime_ps": 38, "percent_of_heat": 2.6}, {"branch": 6, "at": "q = (0, 1/3, 1/3)", "equivalent_wavevectors": 4, "frequency_cm-1": 91, "speed_km_per_s": 6.7, "lifetime_ps": 5.5, "percent_of_heat": 2.3}, {"branch": 2, "at": "q = (1/13, 0, 0)", "equivalent_wavevectors": 2, "frequency_cm-1": 31, "speed_km_per_s": 3.9, "lifetime_ps": 32, "percent_of_heat": 2.2}, {"branch": 1, "at": "q = (0, 0, 1/3)", "equivalent_wavevectors": 2, "frequency_cm-1": 24, "speed_km_per_s": 3.5, "lifetime_ps": 48, "percent_of_heat": 2.1}, {"branch": 3, "at": "q = (1/13, 0, 0)", "equivalent_wavevectors": 2, "frequency_cm-1": 63, "speed_km_per_s": 7.4, "lifetime_ps": 8.3, "percent_of_heat": 2.0}], "heat_capacity_weighted_anharmonic_linewidth_percent_of_frequency": 3.5, "cubic_forces_at_classical_thermal_displacements_percent_of_harmonic": 18, "four_phonon_percent_of_heat_carrying_phonons_scattering": 13, "tunnelling_percent_of_conductivity": 13}, "structure": {"cell": {"a": 3.245, "b": 10.804, "c": 16.854}, "sites": [["Sr", "4c", 0, 0.1529, 0.25], ["Zr", "8f", 0, 0.1016, 0.6388], ["Zr", "8f", 0, 0.3683, 0.5473], ["N", "4a", 0, 0, 0], ["N", "4c", 0, 0.8281, 0.25], ["N", "8f", 0, 0.2645, 0.0793], ["N", "8f", 0, 0.4739, 0.6499]], "relaxed_in": "r²SCAN", "starting_structure": "a calculated one from the Alexandria database"}, "ground_state": {"method": "r²SCAN", "program": "dft", "energy_above_hull_meV_per_atom": 0, "magnetic_order": "none"}, "notes_on_the_results": {"notes": ["The conductivity would be 15% higher without four-phonon scattering, and 3% lower in the relaxation-time approximation.", "Our own correction for the longest sound waves, which phono3py's mesh samples poorly, gives 11% of the conductivity.", "The grains' walls are taken to scatter every phonon. The conductivity in grains includes 0.70 W/(m K) of tunnelling, which was calculated again with the walls' scattering added to the modes' widths. The values by axis within one grain include tunnelling.", "Tunnelling isn't calculated again for the mean values without four-phonon scattering and with one isotope of each element, but is held at 0.70 W/(m K).", "By the fitted force constants, the lowest optical mode at Γ is 55 cm⁻¹, moving the atoms mostly along a, with 90% of its kinetic energy on Zr (62% on Zr2 and 28% on Zr1) and 10% on N; and the lowest mode of the waves that double the cell, at q = (0, 0, 1/2), is 35 cm⁻¹, moving the atoms mostly along a, with 74% of its kinetic energy on Zr (41% on Zr2 and 33% on Zr1), 14% on N and 13% on Sr. Under 40 cm⁻¹ the fit can be off by tens of cm⁻¹, and can hide a weak instability. A mode can be low because its atoms are heavy, so these shares needn't show which atom is held most loosely.", "A separate calculation of its harmonic spectrum, by frozen waves, found no imaginary mode at its own wavevectors.", "The remaining notes are on the crystal's structure and ground state.", "At its size, the gap in r²SCAN is typically 20 to 40% too narrow, by our tests, and can be under half the real one."]}, "run_times": {"this_property": ["Drawing of randomly displaced supercells: 2 s on 4 vCPUs (Intel Xeon).", "r²SCAN single point, 68 runs: from 9 s (66 atoms, 6 k-points) to 66 s (110 atoms, 16 k-points) on 16 vCPUs (AMD EPYC), summing to 21 min.", "r²SCAN DFPT permittivity and Born charges with their ground state (22 atoms, 80 k-points, further k-points of its own for the field's response): 1.7 min on 16 vCPUs (AMD EPYC).", "phono3py and FourPhonon, phonon Boltzmann transport with three-phonon scattering and randomly sampled four-phonon processes, after a fit of force constants to given forces (22 atoms, 234 three-phonon q-points): 4.8 min on 16 vCPUs (AMD EPYC).", "Together these used 7.5 vCPU-hours."]}}